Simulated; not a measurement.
{"formula": "Li2Sn(BO3)2", "space_group": "P-3", "property": "relaxed structure and formation energy", "method": {"name": "r²SCAN+rVV10", "program": "dft", "known_error": "On layered crystals in our tests, it missed measured formation enthalpies by 0.08 eV per atom and volumes by 1.9% on average. Its competing phases and elements may have used any of our builds. Put on one zero, their energies agreed within 0.13 meV per atom in nine of ten, but about one magnetic run in fifty ended in another state."}, "notes": ["A learned potential took the relaxation's first steps, and DFT finished it. No distortion of lower symmetry was looked for, except any that an order of spins or orbitals brings, so the crystal may be unstable against one.", "The values with spin–orbit coupling rest on a further run, with no atom moved. All the others leave it out.", "The hull is built from a list of measured and predicted phases of these elements, in the same method. Most of those were relaxed by a learned potential and then loosely by DFT, which in a few left the potential's cell as it was.", "The gap in r²SCAN+rVV10 is typically 20 to 30% too narrow, by our tests."], "values": {"formation_energy_eV_per_atom": -2.355, "energy_above_hull_meV_per_atom": 72, "cohesive_energy_eV_per_atom": 5.66, "band_gap_eV": 4.55, "gap_is_direct": false, "least_direct_gap_eV": 4.93, "density_g_per_cm3": 3.68, "volume_Å3_per_atom": 10.27, "magnetic_order": "none", "formation_energy_with_spin_orbit_eV_per_atom": -2.352, "band_gap_with_spin_orbit_eV": 4.55, "least_direct_gap_with_spin_orbit_eV": 4.92, "dimensions_of_bonding": 2, "is_polar": false, "nearest_neighbours_Å": {"B–O": 1.37, "Li–O": 1.9, "Sn–O": 2.06}, "neighbours": {"Li": "3 O at 1.90 Å [LiO₃, with angles of 111°]", "Sn": "6 O at 2.06 Å [SnO₆ octahedron]", "B": "3 O at 1.37 Å", "O": "1 B at 1.37 Å, 1 Li at 1.90 Å and 1 Sn at 2.06 Å"}, "shortest_distances_of_other_pairs_Å": {"Li–Sn": 3.31, "Li–Li": 3.43}, "lowest_mixture_of_other_formulas": [{"formula": "LiBO2", "space_group": "I-42d", "share_of_atoms": 0.727, "formation_energy_eV_per_atom": -2.604, "structure_is_from": "the Materials Project"}, {"formula": "SnO2", "space_group": "P4_2/mnm", "share_of_atoms": 0.273, "formation_energy_eV_per_atom": -1.953, "structure_is_from": "the Materials Project"}], "energy_above_that_mixture_meV_per_atom": 72}, "structure": {"cell": {"a": 4.822, "c": 5.608}, "sites": [["Li", "2d", "1/3", "2/3", 0.3206], ["Sn", "1a", 0, 0, 0], ["B", "2d", "1/3", "2/3", 0.793], ["O", "6g", 0.0582, 0.3729, 0.7852]], "relaxed_in": "r²SCAN+rVV10", "before_relaxation": {"source": "a calculated one from the Alexandria database", "space_group": "P-3", "cell": {"a": 4.902, "c": 6.039}, "sites": [["Li", "2d", "1/3", "2/3", 0.2936], ["Sn", "1a", 0, 0, 0], ["B", "2d", "1/3", "2/3", 0.8021], ["O", "6g", 0.0621, 0.3738, 0.7968]]}}, "notes_on_the_results": {"notes": ["Through its 3 O, Li shares corners with 3 Sn and 3 B. Through its 6 O, Sn shares corners with 6 Li and 6 B. Through its 3 O, B shares corners with 3 Li and 3 Sn.", "The strongest bonds, judged by their lengths, form layers, and the shortest contact between those is Li–B at 2.65 Å.", "The formation energy is relative to bcc Li, grey Sn, α-rhombohedral B and O₂ molecules.", "Another structure of this formula, one from the Materials Project in space group P2_1, lies 26 meV per atom above the crystal.", "No moments survive from a start with parallel spins.", "The band gap is indirect, from M to Γ. The least direct gap lies at Γ."]}, "run_times": {"relaxation_and_ground_state": ["The learned potential PET-MAD, first guess at the structure, which DFT may not use (11 atoms): 10 s on 4 vCPUs (AMD EPYC).", "r²SCAN+rVV10 single point, 2 runs (11 atoms): 5 s (4×4×4 k-mesh) and 8 s (81 k-points, spin-polarised) on 4 vCPUs (Intel Xeon).", "r²SCAN+rVV10 relaxation (11 atoms, 81 k-points, 8 steps): 9 s on 4 vCPUs (AMD EPYC).", "r²SCAN+rVV10 relaxation (11 atoms, 375 k-points, 2 steps): 7 s on 16 vCPUs (Intel Xeon).", "r²SCAN+rVV10 single point with band energies, 2 runs (11 atoms, 81 k-points): 4 s (bands at 26 k-points) and 11 s (bands at 105 k-points) on 4 vCPUs (Intel Xeon).", "r²SCAN+rVV10+SOC single point with band energies (11 atoms, 4×4×4 k-mesh, bands at 11 k-points): 5 s on 16 vCPUs (Intel Xeon).", "Together these used 6.3 vCPU-minutes."]}}